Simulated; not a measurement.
{"formula": "MgTi2O5", "space_group": "Cmcm", "property": "the elastic constants, and the bulk, shear and Young's moduli", "method": {"name": "small strains, starting from the crystal as relaxed in rev-vdW-DF2", "program": "VASP 6.6.1", "run_in": "rev-vdW-DF2", "as_run": ["VASP strained the relaxed crystal, in rev-vdW-DF2."], "in_general": "The cell is strained slightly along each independent direction, its atoms are relaxed, and the elastic constants are read from the stresses, in the ground state's own method and magnetic order. The moduli are Hill's means for a dense polycrystal at 0 K. They say how a perfect crystal gives at first, and nothing of when it yields or breaks. Our DFT code, VASP or ABINIT gives the forces and stresses, and our own scripts fit the constants to them. Outside our DFT code they also relax the atoms, and they correct VASP's stress for its cutoff.", "caveats": ["Real samples have Mg and Ti partly exchanged. This is the fully ordered structure."]}, "notes": ["VASP strained the relaxed crystal, in rev-vdW-DF2."], "structure": {"cell": {"a": 3.737, "b": 9.758, "c": 10.056}, "sites": [["Mg", "4c", 0, 0.1962, 0.25], ["Ti", "8f", 0, 0.1326, 0.5671], ["O", "4c", 0, 0.7835, 0.25], ["O", "8f", 0, 0.0465, 0.1132], ["O", "8f", 0, 0.3141, 0.0618]], "relaxed_in": "rev-vdW-DF2", "starting_structure": "a calculated one from the Materials Project"}, "values": {"bulk_modulus_in_GPa": 167, "shear_modulus_in_GPa": 73, "Young's_modulus_in_GPa": 192}, "notes_on_the_results": {"notes": ["Elastic constants in GPa (atoms relaxed under strains of about 1%, x along a and y in the plane of a and b): C₁₁ = 312, C₁₂ = 150, C₁₃ = 106, C₂₂ = 274, C₂₃ = 88.6, C₃₃ = 250, C₄₄ = 76.8, C₅₅ = 82.0, C₆₆ = 51.4.", "A polycrystal, by Hill's mean: bulk modulus 167 GPa, shear modulus 73.2 GPa, Young's modulus 192 GPa, Poisson's ratio 0.31."]}, "run_times": {"this_calculation": ["The learned potential PET-OMat, finite-difference Hessian to precondition DFT's relaxation, 7 runs (16 atoms): 10 to 11 s each on 4 vCPUs (Intel Xeon), summing to 71 s.", "VASP, rev-vdW-DF2 relaxation in a fixed cell for the elastic constants, 7 runs (16 atoms, 96 k-points): from 2.1 min (2 steps) to 3.7 min (3 steps) on 32 vCPUs, summing to 22 min.", "Together these used 12 vCPU-hours."]}}